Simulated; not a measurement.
{"formula": "VNiSi", "space_group": "Pnma", "property": "vacancy", "of": {"defect": "V vacancy", "charge": 0}, "method": {"name": "r²SCAN supercell, relaxed in a fixed cell", "program": "dft", "known_error": "In 25 pure metals the vacancy's energy was 0.3 eV from the measured one on average and up to 1.1 eV off; no alloy or metallic compound was checked, and of magnetic compounds only two oxides, whose O vacancies were 0.3 and 0.9 eV too high."}, "notes": ["It is in an antiferromagnetic supercell of 72 atoms that repeats every 9.7 Å.", "In the compound the chemical potential of V is at most its element's, and wherever it is lower, the vacancy costs less by as much.", "The remaining notes are on the crystal's structure and ground state.", "r²SCAN can give a metal moments that are too large, or that the real one lacks, and can choose the wrong order."], "values": {"formation_energy_with_its_atom_put_in_its_element_eV": 2.32, "the_same_with_no_atom_moved_eV": 2.59, "element_as": "bcc V (space group Im-3m)", "change_of_net_moment_muB": 2.0}, "structure": {"cell": {"a": 5.912, "b": 3.616, "c": 6.841}, "sites": [["V", "4c", 0.0251, 0.25, 0.1755], ["Ni", "4c", 0.145, 0.25, 0.56], ["Si", "4c", 0.2666, 0.25, 0.8748]], "relaxed_in": "r²SCAN", "starting_structure": "a calculated one from the Materials Project"}, "ground_state": {"method": "r²SCAN", "program": "dft", "energy_above_hull_meV_per_atom": 0, "magnetic_order": "antiferromagnetic"}, "notes_on_the_results": {"notes": ["Relaxing moves the nearest atoms: 5 Si by 0.11 Å inwards on average; 6 Ni by 0.02 Å outwards on average.", "A learned potential (PET-OMat) gave DFT its first guess, and found no other low minimum by pushing the atoms around this vacancy."]}, "run_times": {"this_property": ["The learned potential PET-OMat, relaxations of a supercell with a vacancy (71 atoms, 1 defect position): 29 s on 16 vCPUs (AMD EPYC).", "r²SCAN relaxation in a fixed cell, 2 runs (18 k-points, spin-polarised, 4 steps): 76 s (72 atoms) and 2.5 min (71 atoms) on 16 vCPUs.", "r²SCAN single point, 4 runs (spin-polarised): from 13 s (12 atoms, 108 k-points) to 7.4 min (71 atoms, 180 k-points) on 16 vCPUs, summing to 12 min.", "Together these used 4.2 vCPU-hours.", "Its runs, timed or not, include those on the perfect crystal, but not any shared ones behind its element's energy."]}}